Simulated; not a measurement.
{"formula": "Cr(SH)S", "space_group": "Pnma", "property": "relaxed structure and formation energy", "method": {"name": "r²SCAN", "program": "dft", "known_error": "On compounds other than oxides and halides in our tests, it missed measured formation enthalpies by 0.06 eV per atom and volumes by 1.6% on average. Its competing phases and elements may have used any of our builds. Put on one zero, their energies agreed within 0.13 meV per atom in nine of ten, but about one magnetic run in fifty ended in another state."}, "notes": ["A learned potential took the relaxation's first steps, and DFT finished it. No distortion of lower symmetry was looked for, except any that an order of spins or orbitals brings, so the crystal may be unstable against one.", "The hull is built from a list of measured and predicted phases of these elements, in the same method. Most of those were relaxed by a learned potential and then loosely by DFT, which in a few left the potential's cell as it was.", "In our tests the cohesive energies of 22 transition metals missed by 0.4 eV per atom on average, and a compound carries its elements' errors in proportion.", "The formation energy leaves out zero-point energy, which matters with so much hydrogen.", "A label such as S1 counts that element's sites, in the structure's order.", "Our list of phases has no other structure of this formula, so none was compared.", "r²SCAN can choose the wrong magnetic order, or give one to a crystal that really has none."], "caution": "Some of these results are doubtful; see the notes after them.", "values": {"formation_energy_eV_per_atom": -0.731, "energy_above_hull_meV_per_atom": 0, "cohesive_energy_eV_per_atom": 3.66, "band_gap_eV": 1.16, "gap_is_direct": false, "least_direct_gap_eV": 1.27, "density_g_per_cm3": 3.21, "volume_Å3_per_atom": 15.15, "magnetic_order": "ferromagnetic", "kind_of_order_is_decided_in_this_method": true, "net_moment_μB_per_formula_unit": 3.0, "dimensions_of_bonding": 3, "is_polar": false, "nearest_neighbours_Å": {"H–S": 1.37, "Cr–S": 2.36}, "neighbours": {"Cr": "6 S at 2.36 to 2.50 Å [CrS₆ octahedron, angles 86 to 97°]", "H": "1 S at 1.37 Å, facing 1 S at 2.24 Å (S–H···S 163°)", "S1": "1 H at 1.37 Å and 3 Cr (2 at 2.48 and 1 at 2.50 Å)", "S2": "1 H at 2.24 Å (bonded to another atom) and 3 Cr (1 at 2.36 and 2 at 2.37 Å)"}, "shortest_distances_of_other_pairs_Å": {"Cr–Cr": 3.45}, "lowest_mixture_of_other_formulas": [{"formula": "Cr2S3", "space_group": "R-3", "share_of_atoms": 0.625, "formation_energy_eV_per_atom": -1.044, "structure_is_from": "the Materials Project"}, {"formula": "H2S", "space_group": "Pbcm", "share_of_atoms": 0.375, "formation_energy_eV_per_atom": -0.171, "structure_is_from": "the Materials Project"}], "energy_above_that_mixture_meV_per_atom": -14}, "structure": {"cell": {"a": 11.987, "b": 3.542, "c": 5.71}, "sites": [["Cr", "4c", 0.1237, 0.25, 0.0021], ["H", "4c", 0.3736, 0.25, 0.9296], ["S", "4c", 0.2956, 0.25, 0.7547], ["S", "4c", 0.4559, 0.25, 0.282]], "relaxed_in": "r²SCAN", "before_relaxation": {"source": "a guess, made by putting other elements into another crystal's structure, and relaxing or resizing it with learned potentials", "space_group": "Pnma", "cell": {"a": 12.03, "b": 3.543, "c": 5.703}, "sites": [["Cr", "4c", 0.1237, 0.25, 0.0043], ["H", "4c", 0.3734, 0.25, 0.9328], ["S", "4c", 0.2963, 0.25, 0.7569], ["S", "4c", 0.4552, 0.25, 0.2815]]}}, "notes_on_the_results": {"notes": ["Through its 6 S, Cr shares edges with 4 Cr, and corners with 4 Cr (Cr–S–Cr 131°).", "The formation energy is relative to antiferromagnetic bcc Cr, H₂ molecules and orthorhombic S₈.", "The relaxed crystal is itself among the listed phases, one built by analogy with a form of CrO₂H.", "The gap depends on the magnetic order: on the k-points of the final runs in r²SCAN, an order with opposed spins at +1.1 meV per Cr has a gap about 0.5 eV wider than the given order's.", "The band gap is indirect, from a point near k = (0, 0.12, 0) to Γ. At their nearest, the two edges' k-points lie 0.22 Å⁻¹ apart. Both edges of the gap belong to the majority spin. The least direct gap within one spin lies at Γ. Here k is in the reciprocal axes of the conventional cell.", "Without a U, the gap in r²SCAN of a compound with moments on an open d shell can be several times too narrow."]}, "run_times": {"relaxation_and_ground_state": ["The learned potential PET-OMat, first guess at the structure, which DFT may not use (16 atoms): 11 s on 4 vCPUs (AMD EPYC).", "r²SCAN single point, 11 runs (16 atoms): from 10 s (24 k-points, light settings) to 25 s (24 k-points, spin-polarised, light settings) on 4 vCPUs (Intel Xeon), summing to 3.2 min.", "r²SCAN single point, 11 runs (spin-polarised): from 8 s (32 atoms, 16 k-points, light settings) to 27 s (32 atoms, 96 k-points) on 16 vCPUs (Intel Xeon), summing to 2.3 min.", "r²SCAN relaxation (16 atoms, 48 k-points, spin-polarised, 7 steps): 14 s on 16 vCPUs (Intel Xeon).", "r²SCAN single point with band energies, 2 runs (16 atoms, 192 k-points, spin-polarised): 24 s (bands at 30 k-points) and 35 s (bands at 72 k-points) on 16 vCPUs (Intel Xeon).", "Together these used 70 vCPU-minutes."]}}